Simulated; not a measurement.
{"formula": "Mg4RhIrSn2", "space_group": "P-6m2", "property": "Bader charges", "method": {"name": "r²SCAN, with Bader's analysis of the density", "program": "our DFT code", "known_error": "In our tests on over 100 crystals, our DFT code's and VASP's mean charges of an element differed by 0.01 e in the median, and by about 0.3 e at most, in perchlorates, where our DFT code's match a calculation with all the electrons."}, "notes": ["Sites are numbered by element in the order of the structure's list, and are given only where an element's atoms differ by 0.05 e or more.", "A Bader charge is not an oxidation state: in a salt it's usually smaller, and in an alloy it also counts how the atoms share the space.", "Our own script averages the atoms' charges, and gives any maximum of the density on a bond between two like atoms of a non-metal or metalloid to those atoms.", "Electrons between the atoms, as in an electride, count as an atom's unless the density has a maximum there.", "The values leave out spin–orbit coupling."], "values": {"mean_charges_e": {"Mg": 1.53, "Rh": -2.57, "Ir": -3.05, "Sn": -0.26}, "charges_of_unlike_sites_e": {"Sn1": -0.45, "Sn2": -0.07}, "mean_basin_volumes_Å3": {"Mg": 6.7, "Rh": 34.8, "Ir": 38.3, "Sn": 26.8}}, "structure": {"cell": {"a": 4.531, "c": 8.628}, "sites": [["Mg", "2g", 0, 0, 0.327], ["Mg", "2h", "1/3", "2/3", 0.1745], ["Rh", "1a", 0, 0, 0], ["Ir", "1d", "1/3", "2/3", 0.5], ["Sn", "1e", "2/3", "1/3", 0], ["Sn", "1f", "2/3", "1/3", 0.5]], "relaxed_in": "r²SCAN", "starting_structure": "a calculated one from the Open Quantum Materials Database"}, "ground_state": {"method": "r²SCAN", "program": "our DFT code", "energy_above_hull_meV_per_atom": 0, "magnetic_order": "none"}, "run_times": {"this_property": ["Our DFT code, r²SCAN single point with Bader charges (8 atoms, 726 k-points): 25 s on 4 vCPUs (AMD EPYC)."]}}